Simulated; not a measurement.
{"formula": "SrNi2Al", "space_group": "R-3m", "property": "relaxed structure and formation energy", "method": {"name": "r²SCAN", "program": "dft", "known_error": "On alloys and other crystals with few anions or none in our tests, it missed measured formation enthalpies by 0.05 eV per atom and volumes by 1.5% on average. Its competing phases and elements may have used any of our builds. Put on one zero, their energies agreed within 0.13 meV per atom in nine of ten, but about one magnetic run in fifty ended in another state."}, "notes": ["A learned potential took the relaxation's first steps, and DFT finished it. No distortion of lower symmetry was looked for, except any that an order of spins or orbitals brings, so the crystal may be unstable against one.", "The hull is built from a list of measured and predicted phases of these elements, in the same method. Most of those were relaxed by a learned potential and then loosely by DFT, which in a few left the potential's cell as it was.", "In our tests the cohesive energies of 22 transition metals missed by 0.4 eV per atom on average, and a compound carries its elements' errors in proportion.", "The states at the Fermi level are averaged over about 0.1 eV.", "The formation energy is relative to fcc Sr (ferromagnetic in r²SCAN, unlike the real metal; the moments lower that metal by about 8 meV per Sr atom), ferromagnetic fcc Ni and fcc Al.", "Our list of phases has no other structure of this formula, so none was compared."], "structure": {"cell": {"a": 4.15, "c": 15.853}, "sites": [["Sr", "3a", 0, 0, 0], ["Ni", "6c", 0, 0, 0.1858], ["Al", "3b", 0, 0, 0.5]], "relaxed_in": "r²SCAN", "before_relaxation": {"source": "a calculated one from the Alexandria database", "space_group": "R-3m", "cell": {"a": 4.188, "c": 15.875}, "sites": [["Sr", "3a", 0, 0, 0], ["Ni", "6c", 0, 0, 0.1868], ["Al", "3b", 0, 0, 0.5]]}}, "values": {"formation_energy_eV_per_atom": -0.324, "energy_above_hull_meV_per_atom": 61, "cohesive_energy_eV_per_atom": 4.0, "band_gap_eV": 0.0, "states_at_fermi_level_per_eV_per_atom": 0.55, "unenhanced_sommerfeld_coefficient_mJ_per_K2_per_mol_of_atoms": 1.3, "density_g_per_cm3": 4.89, "volume_Å3_per_atom": 19.71, "magnetic_order": "none", "dimensions_of_bonding": 3, "is_polar": false, "nearest_neighbours_Å": {"Ni–Al": 2.42, "Sr–Ni": 2.95}, "neighbours": {"Sr": "8 Ni (2 at 2.95 and 6 at 3.35 Å, the nearest two 180° apart) and 6 Al at 3.57 Å", "Ni": "3 Al at 2.42 Å, 3 Ni at 2.47 Å and 4 Sr (1 at 2.95 and 3 at 3.35 Å)", "Al": "6 Ni at 2.42 Å and 6 Sr at 3.57 Å [distorted icosahedron]"}, "lowest_mixture_of_other_formulas": [{"formula": "Ni2Al", "space_group": "Pmma", "share_of_atoms": 0.75, "formation_energy_eV_per_atom": -0.515, "structure_is_by_analogy": true}, {"formula": "Sr", "share_of_atoms": 0.25}], "energy_above_that_mixture_meV_per_atom": 61}, "notes_on_the_results": {"notes": ["The relaxed crystal is itself among the listed phases, one from Alexandria.", "No lower state came from starting with parallel or opposed spins."]}, "run_times": {"relaxation_and_ground_state": ["The learned potential PET-OMat, first guess at the structure, which DFT may not use (4 atoms): 9 s on 4 vCPUs (Intel Xeon).", "r²SCAN single point, 9 runs: from 6 s (4 atoms, 784 k-points, light settings) to 17 s (8 atoms, 392 k-points, spin-polarised, light settings) on 4 vCPUs, summing to 90 s.", "r²SCAN single point, 2 runs (8 atoms, 250 k-points, spin-polarised, light settings): 8 to 13 s each on 16 vCPUs.", "r²SCAN relaxation (4 atoms, 675 k-points, 5 steps): 14 s on 4 vCPUs (Intel Xeon).", "r²SCAN relaxation (4 atoms, 2,560 k-points, 5 steps): 9 s on 16 vCPUs (AMD EPYC).", "r²SCAN single point with band energies (4 atoms, 675 k-points, bands at 264 k-points): 22 s on 4 vCPUs (Intel Xeon).", "Together these used 17 vCPU-minutes."]}}